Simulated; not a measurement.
{"formula": "Ti8C3N", "space_group": "P6_3mc", "property": "plasma frequency and Fermi velocity", "method": {"name": "r²SCAN", "program": "The DFT code and BoltzTraP2 26.3.1", "known_error": "In our tests on 28 metals, its plasma frequencies missed the measured ones by 13% in the median and were mostly too high, most of all in the magnets Fe and FeSn, at 1.7 and 2.6 times the measured."}, "notes": ["BoltzTraP2 interpolated the bands from 416 irreducible k-points. The sums over the Fermi surface are at 300 K, without spin–orbit coupling. The plasma frequency is Drude's, unscreened. All electrons are taken to have one mean free path λ, which isn't calculated. Correlations that make electrons heavier are left out."], "values": {"plasma_frequency_eV": 1.76, "rms_fermi_velocity_1e5_m_per_s": 1.52, "resistivity_times_mean_free_path_1e-16_ohm_m2": 27.3, "lowest_plasma_frequency_eV": 1.63, "highest_plasma_frequency_eV": 1.83, "resistivity_times_mean_free_path_along_best_axis_1e-16_ohm_m2": 26.6, "resistivity_times_mean_free_path_along_worst_axis_1e-16_ohm_m2": 28.8}, "structure": {"cell": {"a": 6.042, "c": 9.842}, "sites": [["Ti", "2a", 0, 0, 0], ["Ti", "2b", "1/3", "2/3", 0.2294], ["Ti", "6c", 0.1645, 0.8355, 0.7381], ["Ti", "6c", 0.4916, 0.5084, 0.9867], ["C", "6c", 0.1669, 0.8331, 0.1133], ["N", "2b", "1/3", "2/3", 0.8579]], "relaxed_in": "r²SCAN", "starting_structure": "a calculated one from the Alexandria database"}, "ground_state": {"method": "r²SCAN", "program": "dft", "energy_above_hull_meV_per_atom": 39, "magnetic_order": "none"}, "notes_on_the_results": {"notes": ["The plasma frequency is 1.83 eV in the ab plane and 1.63 along c, with a root mean square of 1.76. On their own k-mesh, these sums have 0.67 states per eV and atom at the Fermi level.", "The resistivity times λ is 26.6 × 10⁻¹⁶ Ω m² in the ab plane and 28.8 along c, with a harmonic mean of 27.3."]}, "run_times": {"this_property": ["r²SCAN single point with band energies, 7 runs (24 atoms, 196 k-points): from 22 s (bands at 30 k-points) to 88 s (bands at 320 k-points) on 16 vCPUs (AMD EPYC), summing to 7.3 min.", "BoltzTraP2, band interpolation and Boltzmann transport, 4 runs (24 atoms, 12 bands): from 3 s (30 irreducible k-points) to 5 s (416 irreducible k-points) on 4 vCPUs (Intel Xeon), summing to 16 s.", "Together these used 2.0 vCPU-hours."]}}